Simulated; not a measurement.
{"material": "P6₃/mmc PtSb(10-10) on Im-3m K(110)", "family": "joints between two conductors", "design": {"substrate": "K", "film": "PtSb", "fit": 1}, "method": "One abrupt interface between two stoichiometric slabs in vacuum, at 0 K, with the film strained to the substrate. Each crystal was relaxed beforehand in r²SCAN+rVV10 in VASP. The learned potential PET-MAD ranked its faces and endings, and with D3 chose the arrangement, and but for a ferromagnet set the film's thinning and inner displacements and each slab's far face, which DFT holds as they are. r²SCAN+rVV10 in our DFT code (PAW, 480 eV, dipole correction) relaxed up to 6 Å on each side of the interface, and the same atoms of each slab alone, for up to three pairs of endings. The values are those of the pair with the highest work of separation less what its two cuts cost in the potential.", "check_against_measurements": {"summary": "The works were compared with published values for 30 pairs. The 6 pairs of solid elements, whose values rest on estimated surface energies, were 0.27 J/m² off (root mean square), but the 24 of a metal on a carbide, nitride or boride, mostly measured as liquid drops and then raised by 28% (the median by which the solid metals' calculated surface energies exceed their liquids' measured surface tensions), were 1.3 J/m² too high on average, and their differences hardly beat predicting none (1.15 against 1.26 J/m²). The work functions of 41 faces, nearly all of elements, were 0.31 eV off, and 0.11 eV too low on average. Works between other compounds, and the distance, are unchecked. About a fifth of the library was added after this comparison: most of its magnets, ordered alloys and semimetals, every crystal of over 24 atoms, and those with Pr, Nd or a noble gas.", "properties": {"work of separation": {"bar": "missed, with an error in a change of 1.18 J/m², against a bar of 0.45 and 1.44 for predicting no change", "least_change_taken_as_resolved": "1.45 J/m²"}, "contact potential": {"bar": "missed, with an error in a change of 0.41 eV, against a bar of 0.30 and 0.82 for predicting no change", "least_change_taken_as_resolved": "0.45 eV"}}}, "warnings": ["Nothing tests whether the two crystals would react, or whether this interface could be grown. Other faces, endings or oxygen contents can give very different values."], "caution": "Some of these results are doubtful; see the notes after them.", "substrate": {"formula": "K", "space_group": "Im-3m", "lattice_lengths_A": [5.304, 5.304, 5.304], "face": "(110)", "cells_in_the_ending": 1, "outer_planes_before_relaxing": "K, K at 3.8 Å", "bare_work_function_eV": 2.46}, "film": {"formula": "PtSb", "space_group": "P6_3/mmc", "lattice_lengths_A": [4.16, 4.16, 5.52], "face": "(10-10)", "cells_in_the_ending": 1, "outer_planes_before_relaxing": "Sb, Pt₂ at 1.2 Å, Sb at 2.4 Å", "bare_work_function_eV": 4.63}, "fit": "7 cells of PtSb(10-10) on 8 of K(110), with [1-216] along [3-31], in 159.1 Å² and 144 atoms; the film is strained by +1.1% and −2.1% in the plane and +0.5% along its normal", "values": {"work_of_separation_J_per_m2": 1.12, "shortest_distance_across_A": 3.19, "contact_potential_eV": 2.18}, "standard_errors": {}, "definitions": {"work_of_separation_J_per_m2": "The energy to part the interface into two relaxed slabs, with the film still strained.", "shortest_distance_across_A": "The shortest distance between an atom of the substrate and one of the film.", "contact_potential_eV": "The film's work function less the substrate's, on the bare faces that join."}, "search": ["the learned potential PET-MAD, with D3's dispersion, relaxed 32 placings, and has a work of separation of 1.20 J/m² for this one", "PtSb ends, before relaxing and in one cell of its face, in Sb, Pt₂ at 1.2 Å, Sb at 2.4 Å"], "other_endings": [], "bonding": "shortest distance across 3.19 Å (Pt–K, the film's atom first); contacts within 1.17 times their covalent radii and 0.7 Å of both atoms' shortest: Pt–K 8.8 per nm² at 3.19–3.79 Å, Sb–K 14.5 per nm² at 3.36–3.95 Å", "structure": {"cell_A": [[-7.656, 8.661, 0.0], [-10.718, -8.661, 0.0], [0.0, 0.0, 40.32]], "symbols": "K K K K K K K K K K K K K K K K K K K K K K K K K K K K K K K K Sb Pt Pt Sb Sb Pt Pt Sb Sb Pt Pt Sb Sb Pt Pt Sb Sb Pt Pt Sb Sb Pt Pt Sb Sb Pt Pt Sb Sb Pt Pt Sb Sb Pt Pt Sb Sb Pt Pt Sb Sb Pt Pt Sb Sb Pt Pt Sb Sb Pt Pt Sb Sb Pt Pt Sb Sb Pt Pt Sb Sb Pt Pt Sb Sb Pt Pt Sb Sb Pt Pt Sb Sb Pt Pt Sb Sb Pt Pt Sb Sb Pt Pt Sb Sb Pt Pt Sb Sb Pt Pt Sb Sb Pt Pt Sb Sb Pt Pt Sb Sb Pt Pt Sb Sb Pt Pt Sb Sb Pt Pt Sb", "substrate_atoms": 32, "positions_from_the_learned_potential_A": [[-10.72, -2.17, 6.91], [-12.25, -4.33, 10.65], [-10.75, -2.1, 14.59], [-13.59, -3.23, 18.13], [-12.25, 2.16, 6.91], [-13.78, 0.0, 10.65], [-12.41, 2.17, 14.33], [-13.03, 1.01, 18.68], [-6.12, -2.17, 6.91], [-7.66, -4.33, 10.65], [-6.13, -2.17, 14.49], [-9.86, -4.94, 18.66], [-7.65, 2.16, 6.91], [-9.19, 0.0, 10.65], [-7.88, 2.19, 14.56], [-8.06, -1.07, 18.62], [-9.19, 6.49, 6.91], [-10.72, 4.33, 10.65], [-9.21, 6.49, 14.34], [-11.04, 4.79, 18.6], [-3.06, 2.16, 6.91], [-4.59, 0.0, 10.65], [-3.23, 2.15, 14.54], [-6.08, 2.63, 18.68], [-15.31, -2.17, 6.91], [-6.12, 4.33, 10.65], [-15.25, -2.23, 13.94], [-16.89, -1.53, 17.81], [-9.19, -6.5, 6.91], [0.0, 0.0, 10.65], [-9.36, -6.59, 14.46], [-1.75, 0.15, 18.62], [-1.37, -0.06, 33.41], [-8.81, 6.13, 32.2], [-3.56, -1.31, 32.21], [-5.75, -2.53, 31.15], [-10.02, 6.75, 29.86], [-9.8, 4.27, 28.69], [-4.55, -3.15, 28.69], [-4.77, -0.68, 27.51], [-1.38, -0.06, 26.29], [-8.8, 6.14, 25.09], [-3.56, -1.3, 25.12], [-5.75, -2.54, 23.96], [-10.0, 6.74, 22.65], [-7.82, 7.98, 21.52], [-2.58, 0.55, 21.65], [-4.78, -0.69, 20.37], [-6.19, 2.41, 33.41], [-5.97, -0.05, 32.2], [-8.37, 1.17, 32.21], [-10.56, -0.06, 31.15], [-7.17, 0.56, 29.86], [-6.95, -1.92, 28.69], [-9.36, -0.67, 28.69], [-9.58, 1.8, 27.51], [-6.19, 2.42, 26.29], [-5.97, -0.06, 25.11], [-8.37, 1.18, 25.12], [-10.56, -0.06, 23.97], [-7.17, 0.56, 22.66], [-4.99, 1.77, 21.6], [-7.4, 3.03, 21.59], [-9.58, 1.8, 20.35], [-11.0, 4.89, 33.41], [-10.78, 2.42, 32.2], [-13.19, 3.64, 32.21], [-15.37, 2.41, 31.15], [-11.99, 3.04, 29.86], [-11.77, 0.56, 28.69], [-14.17, 1.8, 28.69], [-6.74, -4.39, 27.51], [-11.0, 4.89, 26.29], [-10.78, 2.42, 25.11], [-13.19, 3.65, 25.11], [-15.37, 2.41, 23.97], [-11.99, 3.03, 22.66], [-9.8, 4.25, 21.59], [-4.54, -3.14, 21.59], [-6.7, -4.39, 20.35], [-8.15, -1.3, 33.41], [-7.94, -3.77, 32.2], [-10.34, -2.55, 32.21], [-12.53, -3.77, 31.15], [-9.14, -3.15, 29.86], [-8.92, -5.63, 28.69], [-11.33, -4.38, 28.69], [-11.55, -1.91, 27.51], [-8.16, -1.29, 26.29], [-7.94, -3.77, 25.11], [-10.35, -2.54, 25.11], [-12.54, -3.76, 23.93], [-9.14, -3.15, 22.66], [-6.95, -1.94, 21.59], [-9.34, -0.66, 21.59], [-11.47, -1.91, 20.38], [-12.97, 1.18, 33.41], [-12.75, -1.29, 32.2], [-15.15, -0.07, 32.21], [-6.62, 7.36, 31.15], [-13.96, -0.68, 29.86], [-13.74, -3.16, 28.69], [-16.14, -1.91, 28.69], [-16.36, 0.56, 27.51], [-12.97, 1.18, 26.29], [-12.76, -1.29, 25.09], [-15.16, -0.07, 25.08], [-6.61, 7.36, 23.9], [-13.96, -0.69, 22.61], [-11.75, 0.56, 21.61], [-14.16, 1.82, 21.59], [-16.36, 0.61, 20.36], [-10.12, -5.01, 33.41], [-9.91, -7.48, 32.2], [-12.31, -6.26, 32.21], [-3.78, 1.18, 31.15], [-11.11, -6.86, 29.86], [-7.83, 7.98, 28.69], [-2.58, 0.57, 28.69], [-2.8, 3.04, 27.51], [-10.13, -5.01, 26.29], [-9.91, -7.49, 25.1], [-12.31, -6.24, 25.11], [-3.79, 1.18, 23.98], [-11.1, -6.87, 22.65], [-8.91, -5.62, 21.62], [-11.33, -4.38, 21.57], [-2.78, 2.99, 20.41], [-14.94, -2.54, 33.41], [-4.0, 3.66, 32.2], [-6.41, 4.88, 32.21], [-8.59, 3.65, 31.15], [-5.21, 4.27, 29.86], [-4.99, 1.79, 28.69], [-7.39, 3.04, 28.69], [-7.61, 5.51, 27.51], [-14.94, -2.53, 26.29], [-4.0, 3.67, 25.09], [-6.4, 4.9, 25.08], [-8.59, 3.65, 23.96], [-5.21, 4.28, 22.61], [-13.74, -3.16, 21.53], [-16.13, -1.92, 21.46], [-7.67, 5.49, 20.35]], "relaxed_positions_A": [[-10.72, -2.17, 6.91], [-12.25, -4.33, 10.65], [-10.74, -2.1, 14.58], [-13.6, -3.21, 18.12], [-12.25, 2.16, 6.91], [-13.78, 0.0, 10.65], [-12.39, 2.18, 14.33], [-13.07, 1.03, 18.62], [-6.12, -2.17, 6.91], [-7.66, -4.33, 10.65], [-6.11, -2.15, 14.53], [-9.88, -4.98, 18.63], [-7.65, 2.16, 6.91], [-9.19, 0.0, 10.65], [-7.88, 2.2, 14.55], [-8.1, -1.13, 18.61], [-9.19, 6.49, 6.91], [-10.72, 4.33, 10.65], [-9.2, 6.49, 14.33], [-11.01, 4.82, 18.59], [-3.06, 2.16, 6.91], [-4.59, 0.0, 10.65], [-3.2, 2.16, 14.56], [-6.09, 2.6, 18.66], [-15.31, -2.17, 6.91], [-6.12, 4.33, 10.65], [-15.25, -2.22, 13.97], [-16.91, -1.52, 17.79], [-9.19, -6.5, 6.91], [0.0, 0.0, 10.65], [-9.26, -6.6, 14.51], [-1.78, 0.14, 18.59], [-1.37, -0.06, 33.42], [-8.81, 6.13, 32.21], [-3.56, -1.31, 32.21], [-5.74, -2.54, 31.16], [-10.01, 6.75, 29.87], [-9.79, 4.27, 28.7], [-4.54, -3.15, 28.7], [-4.76, -0.68, 27.51], [-1.37, -0.06, 26.3], [-8.8, 6.15, 25.09], [-3.56, -1.31, 25.12], [-5.75, -2.54, 23.97], [-10.0, 6.74, 22.64], [-7.83, 7.98, 21.52], [-2.58, 0.57, 21.65], [-4.8, -0.68, 20.37], [-6.18, 2.41, 33.42], [-5.96, -0.05, 32.21], [-8.37, 1.17, 32.21], [-10.56, -0.06, 31.16], [-7.17, 0.56, 29.87], [-6.95, -1.92, 28.7], [-9.36, -0.67, 28.7], [-9.58, 1.8, 27.51], [-6.19, 2.42, 26.3], [-5.97, -0.06, 25.11], [-8.37, 1.18, 25.11], [-10.57, -0.05, 23.98], [-7.17, 0.56, 22.66], [-5.0, 1.77, 21.62], [-7.39, 3.05, 21.6], [-9.58, 1.8, 20.35], [-10.99, 4.89, 33.42], [-10.78, 2.42, 32.21], [-13.18, 3.64, 32.21], [-15.37, 2.41, 31.16], [-11.98, 3.03, 29.87], [-11.76, 0.56, 28.7], [-14.17, 1.8, 28.7], [-6.73, -4.39, 27.51], [-11.0, 4.89, 26.3], [-10.78, 2.42, 25.11], [-13.18, 3.65, 25.11], [-15.37, 2.41, 23.98], [-11.99, 3.03, 22.65], [-9.81, 4.24, 21.6], [-4.54, -3.13, 21.6], [-6.7, -4.39, 20.35], [-8.15, -1.3, 33.42], [-7.93, -3.77, 32.21], [-10.34, -2.55, 32.21], [-12.53, -3.77, 31.16], [-9.14, -3.15, 29.87], [-8.92, -5.63, 28.7], [-11.33, -4.38, 28.7], [-11.54, -1.91, 27.51], [-8.15, -1.3, 26.3], [-7.94, -3.77, 25.11], [-10.35, -2.54, 25.1], [-12.54, -3.76, 23.95], [-9.14, -3.15, 22.65], [-6.96, -1.94, 21.6], [-9.34, -0.64, 21.61], [-11.46, -1.9, 20.37], [-12.96, 1.17, 33.42], [-12.74, -1.29, 32.21], [-15.15, -0.07, 32.21], [-6.62, 7.36, 31.16], [-13.95, -0.68, 29.87], [-13.73, -3.16, 28.7], [-16.14, -1.91, 28.7], [-16.36, 0.56, 27.51], [-12.97, 1.18, 26.3], [-12.75, -1.29, 25.1], [-15.16, -0.08, 25.08], [-6.61, 7.36, 23.9], [-13.96, -0.69, 22.61], [-11.76, 0.55, 21.6], [-14.16, 1.82, 21.6], [-16.36, 0.6, 20.36], [-10.12, -5.01, 33.42], [-9.9, -7.48, 32.21], [-12.31, -6.26, 32.21], [-3.78, 1.18, 31.16], [-11.11, -6.86, 29.87], [-7.82, 7.98, 28.7], [-2.58, 0.57, 28.7], [-2.8, 3.04, 27.51], [-10.12, -5.01, 26.3], [-9.91, -7.49, 25.09], [-12.31, -6.24, 25.11], [-3.79, 1.18, 24.0], [-11.1, -6.87, 22.64], [-8.91, -5.63, 21.63], [-11.32, -4.37, 21.58], [-2.78, 3.0, 20.41], [-14.93, -2.54, 33.42], [-4.0, 3.66, 32.21], [-6.4, 4.88, 32.21], [-8.59, 3.65, 31.16], [-5.2, 4.27, 29.87], [-4.98, 1.79, 28.7], [-7.39, 3.04, 28.7], [-7.61, 5.51, 27.51], [-14.93, -2.53, 26.3], [-4.0, 3.67, 25.09], [-6.4, 4.89, 25.09], [-8.59, 3.65, 23.97], [-5.2, 4.29, 22.62], [-13.74, -3.16, 21.55], [-16.13, -1.91, 21.48], [-7.67, 5.5, 20.35]], "largest_force_eV_per_A": 0.027}, "notes_on_the_results": {"warnings": ["The interface has rearranged, moving an atom of K in K by 3.0 Å. The work includes that, and another search could end elsewhere."]}, "run_times": ["structure search with the learned potential PET-MAD and D3 (144 atoms): 231 s on 16 vCPUs (AMD EPYC).", "r²SCAN+rVV10 relaxation of a slab in our DFT code, 2 runs (112 to 144 atoms): 93 to 394 s each on 16 vCPUs (AMD EPYC).", "r²SCAN+rVV10 single point of a slab in our DFT code, 2 runs (112 to 144 atoms): 126 to 470 s each on 16 vCPUs (AMD EPYC, Intel Xeon).", "r²SCAN+rVV10 relaxation of a slab in our DFT code (32 atoms): 54 s on 16 vCPUs (AMD EPYC).", "r²SCAN+rVV10 single point of a slab in our DFT code (32 atoms): 99 s on 16 vCPUs (Intel Xeon)."]}